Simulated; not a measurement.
{"formula": "CoSi3P3", "space_group": "P2_1", "property": "surface energy and band edges", "of": {"face": "(1 0 0)", "terminations": ["half a plane of Si, with 2 P at 0.27 Å, Si at 0.56 Å and Si at 0.65 Å beneath it as cut", "half a plane of Si, with P at 1.02 Å beneath it as cut"]}, "method": {"name": "r²SCAN on a slab, with HSE06 for the band edges that are marked so", "program": "dft", "known_error": "In our tests on ten faces, ionisation energies were on average 0.4 eV off in HSE06 and 0.8 in r²SCAN, and up to 1.1 and 1.7 too low (MgO), and seven faces' affinities 0.3 and 0.4 eV off on average, and up to 0.9 and 1.2; the surface energy is untested."}, "notes": ["The slab has no spin, so any moment that Co would take up at the face is left out.", "The band edges given are the crystal's own.", "Broken Si–P bonds may be left dangling, and a face that rebonds can have a far lower energy and other band edges.", "The surface stress is rough: in our test on one face of a metal, it went from 0.8 to 1.9 N/m with the mesh and the thickness.", "The cut leaves half of one plane on each side, and a face that ends in a whole plane can have very different values.", "The slab's two sides differ, so its energy and stress are their means, and any pair of numbers is in the order of the terminations.", "The slab is bare and stoichiometric. A learned potential (PET-OMat) chose its cut and starting positions, from which r²SCAN relaxed it, with its middle held. A reconstruction may have been missed.", "The remaining notes are on the crystal's structure and ground state.", "The gap in r²SCAN is typically 20 to 30% too narrow, by our tests."], "caution": "Some of these results are doubtful; see the notes after them.", "values": {"mean_surface_energy_J_per_m2": 1.48, "ionisation_energy_eV": [5.52, 5.62], "electron_affinity_eV": [4.04, 4.14], "ionisation_energy_hse06_eV": [5.72, 5.8], "electron_affinity_hse06_eV": [3.82, 3.91], "work_function_eV": [5.03, 5.13], "mean_tensile_surface_stress_averaged_over_directions_N_per_m": 0.7, "outer_atoms_move_out_from_slab_middle_A": [{"Si": 0.05}, {"Si": -0.44}]}, "structure": {"cell": {"a": 5.903, "b": 5.712, "c": 12.747, "beta": 90.1}, "sites": [["Co", "2a", 0.0078, 0, 0.3784], ["Co", "2a", 0.4811, 0.0689, 0.8852], ["Si", "2a", 0.0634, 0.5364, 0.9276], ["Si", "2a", 0.0792, 0.369, 0.4542], ["Si", "2a", 0.1734, 0.5051, 0.1805], ["Si", "2a", 0.3613, 0.9503, 0.4272], ["Si", "2a", 0.3723, 0.9707, 0.7227], ["Si", "2a", 0.473, 0.9375, 0.1717], ["P", "2a", 0.0252, 0.1264, 0.6739], ["P", "2a", 0.124, 0.1423, 0.9264], ["P", "2a", 0.1315, 0.1107, 0.2196], ["P", "2a", 0.3463, 0.5778, 0.6797], ["P", "2a", 0.4134, 0.6973, 0.9506], ["P", "2a", 0.4391, 0.5527, 0.4277]], "relaxed_in": "r²SCAN", "starting_structure": "a calculated one from the Materials Project", "slab": {"atoms": 168, "thickness_A": 17.7, "surface_cell": {"a": 5.71, "b": 25.49, "gamma": 90.0}}}, "ground_state": {"method": "r²SCAN", "program": "dft", "energy_above_hull_meV_per_atom": 0, "magnetic_order": "none"}, "notes_on_the_results": {"notes": ["Relaxing forms new P–P bonds of 2.41 Å.", "It moves Si atoms by up to 1.0 Å, so the values are of a face that has rearranged, and may no longer end as it was cut.", "The slab has no gap, because its faces have states of their own or charge passes between them. Moments or a larger reconstruction could open a gap and lower the energy.", "The band edges in HSE06 rest on its gap for the crystal, of 1.89 eV. If this gap lies between the filled and the empty d levels of Co, HSE06 may overstate it, since in pyrite it sets such levels over 1 eV farther apart than GW does (Zhang and Jiang, 2021, Front. Chem. 9, 747972).", "HSE06 was run on a mesh that is coarse for a slab with no gap, so its band edges are less sure.", "The cut breaks 7.6 Si–P (2.28 to 2.39 Å), 2.7 Co–P (2.21 to 2.26 Å) and 2.1 Co–Si (2.19 to 2.24 Å) bonds per nm², for the two new faces together.", "Another cut of this face gives 1.4 J/m², as the mean of its two sides."]}, "run_times": {"this_property": ["The learned potential PET-OMat, first guess at the structure, which DFT may not use (28 atoms): 12 s on 4 vCPUs (AMD EPYC).", "The learned potential PET-OMat, screening and relaxations of candidate slabs, 3 runs (at most 128 atoms): from 74 s (1 face) to 9.2 min (13 faces) on 16 vCPUs, summing to 15 min.", "r²SCAN relaxation in a fixed cell (84 atoms, 3 k-points, cell with vacuum, 7 steps): 93 s on 4 vCPUs (Intel Xeon 6975P-C).", "r²SCAN relaxation in a fixed cell, 11 runs (cell with vacuum): from 18 s (28 atoms, 9 k-points, 6 steps) to 11 min (168 atoms, 14 k-points, 7 steps) on 16 vCPUs, summing to 32 min.", "r²SCAN single point, 19 runs: from 17 s (28 atoms, 25 k-points, cell with vacuum) to 13 min (168 atoms, 30 k-points, cell with vacuum) on 16 vCPUs (AMD EPYC), summing to 54 min.", "r²SCAN single point, 7 runs (28 atoms): from 28 s (9 k-points, cell with vacuum) to 41 s (75 k-points) on 4 vCPUs (AMD EPYC), summing to 3.8 min.", "r²SCAN single point with band energies, 4 runs: from 11 s (28 atoms, 50 k-points, bands at 1 k-point) to 5.1 min (140 atoms, 10 k-points, bands at 18 k-points, cell with vacuum) on 16 vCPUs (AMD EPYC), summing to 7.6 min.", "r²SCAN single point with band energies (28 atoms, 18 k-points, bands at 1 k-point): 23 s on 4 vCPUs (AMD EPYC).", "HSE06 single point with band energies (28 atoms, 50 k-points, bands at 9 k-points): 69 s on 32 vCPUs (AMD EPYC).", "HSE06 single point, 2 runs (cell with vacuum): 22 min (84 atoms, 3 k-points) and 3.3 h (112 atoms, 4 k-points) on 32 vCPUs.", "HSE06 single point, 3 runs (cell with vacuum): from 4.9 min (28 atoms, 9 k-points) to 47 min (56 atoms, 8 k-points) on 16 vCPUs (AMD EPYC), summing to 57 min.", "HSE06 single point, with its SCF unconverged (112 atoms, 4 k-points, cell with vacuum): 17 min on 32 vCPUs (Intel Xeon).", "Together these used 171 vCPU-hours.", "These runs were for 5 cuts of its faces together."]}}